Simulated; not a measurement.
{"formula": "MgMnSbO6", "space_group": "P-31c", "property": "band gap", "method": {"name": "HSE06, without phonons or spin–orbit coupling", "program": "The DFT code, with its own PAW data", "known_error": "In our tests on 44 magnetic insulators of 3d metals, HSE06 missed the measured gap, mostly an edge of absorption, by 0.7 eV on average, and was usually too wide."}, "notes": ["HSE06 can hold up moments and open a false gap in a compound that is really a metal, as many with one d electron or a mixed valence are.", "HSE06 with spin–orbit coupling isn't set up here for magnets.", "Spin–orbit coupling, which is left out, may change this gap.", "The remaining notes are on the crystal's structure and ground state.", "r²SCAN+U can choose the wrong magnetic order, or give one to a crystal that really has none."], "caution": "The crystal's structure or ground state is in some doubt; see the notes after the results.", "values": {"band_gap_eV": 0.14, "gap_type": null, "least_direct_gap_eV": null, "band_gap_with_spin_orbit_eV": null, "sizes_of_the_largest_moments_within_atomic_spheres_μB": {"Mn": 2.74, "O": 0.37}}, "structure": {"cell": {"a": 5.049, "c": 8.756}, "sites": [["Mg", "2b", 0, 0, 0], ["Mn", "2c", "1/3", "2/3", 0.25], ["Sb", "2d", "2/3", "1/3", 0.25], ["O", "12i", 0.0133, 0.3585, 0.1319]], "relaxed_in": "r²SCAN+U (U = 1.7 eV on Mn)", "starting_structure": "a calculated one from the Alexandria database"}, "ground_state": {"method": "r²SCAN+U", "program": "dft", "energy_above_hull_meV_per_atom": 150, "band_gap_eV": 0.0, "band_gap_with_spin_orbit_eV": 0.0, "magnetic_order": "ferromagnetic"}, "notes_on_the_results": {"notes": ["By itself the majority spin has a gap of 0.14 eV, and the minority spin one of 4.00.", "The band edges were sought over the whole zone, but the least direct gap wasn't.", "HSE06's state is the lowest that the DFT code found in a search among other orbitals, spin states and valences, in the ground state's cell and magnetic order.", "It lies 4.3 meV per atom below the state that HSE06 reaches without a search, which has no gap.", "Atoms of O whose moments are alike in size in r²SCAN+U, at about 0.15 μB, have from 0.03 to 0.37 μB in it.", "Its electrons have less symmetry than the structure, which wasn't relaxed in that state.", "A distortion would probably widen the gap.", "The search can miss a lower state, and doesn't try orders of the charges or orbitals that need a larger cell.", "The gap is from a k-mesh of 75 points, and is 4% narrower on one of 196.", "The remaining notes are on the crystal's structure and ground state.", "The crystal comes out as a metal with its U, which suits insulators: a U favours moments, and an order of charges or orbitals that would open a gap can be missed."]}, "run_times": {"this_property": ["HSE06 single point (18 atoms, 75 k-points, spin-polarised): 67 s on 16 vCPUs (Intel Xeon).", "HSE06 search for a lower state of the electrons (18 atoms, 75 k-points, spin-polarised): 40 min on 16 vCPUs (Intel Xeon).", "HSE06 single point with a search for the band edges (18 atoms, 75 k-points, spin-polarised): 48 s on 16 vCPUs (Intel Xeon).", "HSE06 single point with a search for the band edges, on a denser k-mesh (18 atoms, 196 k-points, spin-polarised): 2.4 min on 16 vCPUs (Intel Xeon).", "Together these used 12 vCPU-hours."]}}